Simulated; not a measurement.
{"formula": "Mg4Pt2Zn", "space_group": "R-3m", "property": "plasma frequency and Fermi velocity", "method": {"name": "r²SCAN", "program": "The DFT code and BoltzTraP2 26.3.1", "known_error": "In our tests on 28 metals, its plasma frequencies missed the measured ones by 13% in the median and were mostly too high, most of all in the magnets Fe and FeSn, at 1.7 and 2.6 times the measured."}, "notes": ["BoltzTraP2 interpolated the bands from 213 irreducible k-points. The sums over the Fermi surface are at 300 K, without spin–orbit coupling. The plasma frequency is Drude's, unscreened. All electrons are taken to have one mean free path λ, which isn't calculated. Correlations that make electrons heavier are left out."], "values": {"plasma_frequency_eV": 5.32, "rms_fermi_velocity_1e5_m_per_s": 7.36, "resistivity_times_mean_free_path_1e-16_ohm_m2": 14.0, "lowest_plasma_frequency_eV": 3.99, "highest_plasma_frequency_eV": 5.88, "resistivity_times_mean_free_path_along_best_axis_1e-16_ohm_m2": 12.1, "resistivity_times_mean_free_path_along_worst_axis_1e-16_ohm_m2": 20.4}, "structure": {"cell": {"a": 4.49, "c": 21.175}, "sites": [["Mg", "6c", 0, 0, 0.1312], ["Mg", "6c", 0, 0, 0.3869], ["Pt", "6c", 0, 0, 0.2579], ["Zn", "3a", 0, 0, 0]], "relaxed_in": "r²SCAN", "starting_structure": "a calculated one from the Alexandria database"}, "ground_state": {"method": "r²SCAN", "program": "dft", "energy_above_hull_meV_per_atom": 30, "magnetic_order": "none"}, "notes_on_the_results": {"notes": ["The plasma frequency is 5.88 eV in the ab plane and 3.99 along c, with a root mean square of 5.32. On their own k-mesh, these sums have 0.35 states per eV and atom at the Fermi level.", "The resistivity times λ is 12.1 × 10⁻¹⁶ Ω m² in the ab plane and 20.4 along c, with a harmonic mean of 14.0."]}, "run_times": {"this_property": ["r²SCAN single point with band energies, 2 runs (7 atoms, 392 k-points): 16 s (bands at 88 k-points) and 21 s (bands at 213 k-points) on 4 vCPUs (AMD EPYC).", "r²SCAN single point with band energies (7 atoms, 392 k-points, bands at 320 k-points): 12 s on 16 vCPUs (AMD EPYC).", "BoltzTraP2, band interpolation and Boltzmann transport, 2 runs (7 atoms, 4 bands): 11 s (88 irreducible k-points) and 12 s (213 irreducible k-points) on 4 vCPUs (AMD EPYC).", "Together these used 7.2 vCPU-minutes."]}}